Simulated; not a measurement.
{"formula": "Ru2TiSn", "space_group": "Fm-3m", "property": "relaxed structure and ground state", "method": {"name": "optB88-vdW", "program": "VASP 6.6.1", "in_general": "The crystal is relaxed with density functional theory in VASP, a plane-wave PAW code, using optB88-vdW, a nonlocal van der Waals functional, with spin. DFT starts from a learned potential's guess (PET-MAD or PET-OMat) where that lies near the starting structure, and from the starting structure too where the guess goes far. A few collinear magnetic orders are tried wherever a moment survives, and the relaxation keeps the starting symmetry unless such an order lowers it. All this is at 0 K, for perfectly ordered crystals, without zero-point energy, spin–orbit coupling or a Hubbard U. VASP gives the energies, forces and stresses, and our own optimiser moves the atoms and the cell, with the stress corrected for the finite cutoff."}, "values": {"volume_Å3_per_atom": 15.54, "density_g_per_cm3": 9.85, "formation_energy_eV_per_atom": -0.548, "band_gap_eV": 0.0, "magnetic_order": "none"}, "structure": {"cell": {"a": 6.289}, "sites": [["Ru", "8c", 0.25, 0.25, 0.25], ["Ti", "4a", 0, 0, 0], ["Sn", "4b", 0.5, 0.5, 0.5]], "relaxed_in": "optB88-vdW", "starting_structure": "a calculated one from the Materials Cloud three-dimensional crystals database, as copied in the data set Massive Atomic Diversity", "before_relaxation": {"space_group": "Fm-3m", "cell": {"a": 6.216}, "sites": [["Ru", "8c", 0.25, 0.25, 0.25], ["Ti", "4a", 0, 0, 0], ["Sn", "4b", 0.5, 0.5, 0.5]]}}, "notes_on_the_results": {"notes": ["Relaxed Ru₂TiSn: space group Fm-3m, 4 atoms in the primitive cell, 15.54 Å³ per atom, 9.85 g/cm³", "Neighbours: Ru has 4 Sn at 2.72 Å, 4 Ti at 2.72 Å and 6 Ru at 3.14 Å. Ti has 8 Ru at 2.72 Å and 6 Sn at 3.14 Å. Sn has 8 Ru at 2.72 Å and 6 Ti at 3.14 Å.", "Formation energy: −0.548 eV per atom, from hcp Ru (space group P6_3/mmc), hcp Ti (space group P6_3/mmc) and grey Sn (space group Fd-3m).", "Magnetism: no moments. No lower state came from starting with parallel spins.", "Band gap (optB88-vdW): none, or under 0.05 eV, as the valence and conduction bands touch or nearly do. The density of states at the Fermi level, averaged over about 0.1 eV, is 0.04 per eV per atom."]}, "run_times": {"this_calculation": ["VASP, optB88-vdW single point, 3 runs (4 atoms, light settings): from 21 s (4×4×4 k-mesh, spin-polarised) to 41 s (7×7×7 k-mesh, spin-polarised) on 16 vCPUs, summing to 90 s.", "The learned potential PET-OMat, finite-difference Hessian to precondition DFT's relaxation, 2 runs (4 atoms): 7 to 8 s each on 4 vCPUs (Intel Xeon).", "VASP, optB88-vdW relaxation, 2 runs (4 atoms, 3 steps): 91 s (7×7×7 k-mesh) and 2.1 min (12×12×12 k-mesh) on 16 vCPUs (AMD EPYC).", "VASP, optB88-vdW single point with band energies (4 atoms, 9×9×9 k-mesh, bands at 260 k-points): 73 s on 16 vCPUs (AMD EPYC).", "Together these used 1.7 vCPU-hours."]}}